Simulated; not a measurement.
{"formula": "LaMgMnSnO6", "space_group": "Pc", "property": "relaxed structure and formation energy", "method": {"name": "r²SCAN+U (U = 1.7 eV on Mn)", "program": "dft", "known_error": "On oxides and halides with a U in our tests, it missed measured formation enthalpies by 0.03 eV per atom and volumes by 1% on average. Its competing phases and elements may have used any of our builds. Put on one zero, their energies agreed within 0.13 meV per atom in nine of ten, but about one magnetic run in fifty ended in another state."}, "notes": ["The values with spin–orbit coupling rest on a further run, with no atom moved and the spins started along c. All the others leave it out.", "The hull is built from a list of measured and predicted phases of these elements, in the same method. Most of those were relaxed by a learned potential and then loosely by DFT, which in a few left the potential's cell as it was.", "The energies of the metals with a U, and of O₂, F₂ and Cl₂, each have a shift that is fitted to measured formation enthalpies.", "A label such as O1 counts that element's sites, in the structure's order.", "Our list of phases has no other structure of this formula, so none was compared.", "In our tests on oxides, the gap in r²SCAN with a U missed measured ones by 0.5 eV on average, and was about as often too wide as too narrow.", "r²SCAN+U can choose the wrong magnetic order, or give one to a crystal that really has none."], "caution": "Some of these results are doubtful; see the notes after them.", "structure": {"cell": {"a": 5.31, "b": 5.493, "c": 9.609, "beta": 121.31}, "sites": [["Mg", "2a", 0, 0.1896, 0], ["La", "2a", 0.4451, 0.289, 0.4916], ["Mn", "2a", 0.2043, 0.2499, 0.7429], ["Sn", "2a", 0.7152, 0.2496, 0.2429], ["O", "2a", 0.0621, 0.0136, 0.308], ["O", "2a", 0.3404, 0.458, 0.1854], ["O", "2a", 0.4063, 0.0249, 0.6757], ["O", "2a", 0.6342, 0.2848, 1.0127], ["O", "2a", 0.8585, 0.1894, 0.4822], ["O", "2a", 0.9869, 0.4414, 0.8184]], "relaxed_in": "r²SCAN+U (U = 1.7 eV on Mn)", "before_relaxation": {"source": "a guess, made by putting other elements into a known structure and scaling its cell", "space_group": "Pc", "cell": {"a": 5.516, "b": 5.646, "c": 9.591, "beta": 124.88}, "sites": [["Mg", "2a", 0, 0.2, 0], ["La", "2a", 0.4743, 0.2938, 0.4992], ["Mn", "2a", 0.2364, 0.2493, 0.7506], ["Sn", "2a", 0.7349, 0.2489, 0.2486], ["O", "2a", 0.0819, 0.0387, 0.2994], ["O", "2a", 0.3851, 0.4566, 0.1986], ["O", "2a", 0.4767, 0.0444, 0.6999], ["O", "2a", 0.581, 0.28, 0.9963], ["O", "2a", 0.8983, 0.2181, 0.5026], ["O", "2a", 0.991, 0.4524, 0.8]]}}, "values": {"formation_energy_eV_per_atom": -2.595, "energy_above_hull_meV_per_atom": 127, "band_gap_eV": 1.69, "gap_is_direct": true, "least_direct_gap_eV": 1.69, "density_g_per_cm3": 6.0, "volume_Å3_per_atom": 11.97, "magnetic_order": "antiferromagnetic", "kind_of_order_is_decided_in_this_method": true, "net_moment_μB_per_formula_unit": 0.0, "formation_energy_with_spin_orbit_eV_per_atom": -2.593, "band_gap_with_spin_orbit_eV": 1.68, "dimensions_of_bonding": 3, "is_polar": true, "nearest_neighbours_Å": {"Mn–O": 1.88, "Sn–O": 2.03, "Mg–O": 2.08, "La–O": 2.31}, "neighbours": {"Mg": "6 O at 2.08 to 2.32 Å [distorted MgO₆ trigonal prism; 1 more O at 2.96 Å]", "La": "9 O at 2.31 to 3.12 Å [1 more O at 3.28 Å]", "Mn": "6 O (4 at 1.88 to 1.96 and 2 at 2.23 to 2.41 Å) [MnO₆ octahedron, uneven bonds, angles 79 to 101°]", "Sn": "6 O at 2.03 to 2.11 Å [SnO₆ octahedron, angles 79 to 98°]", "O1 and O3": "1 Mn at 1.88 to 1.95 Å, 1 Sn at 2.07 Å, 1 Mg at 2.26 to 2.32 Å and 1 La at 2.38 to 2.41 Å", "O2": "1 Mn at 1.95 Å, 1 Sn at 2.11 Å, 1 Mg at 2.30 Å and 2 La at 2.61 and 2.85 Å", "O4 and O5": "1 Sn at 2.03 to 2.04 Å, 1 Mg at 2.08 to 2.19 Å, 1 Mn at 2.23 to 2.41 Å and 1 La at 2.31 to 2.51 Å", "O6": "1 Mn at 1.96 Å, 1 Sn at 2.10 Å, 1 Mg at 2.20 Å and 2 La at 2.58 and 3.07 Å"}, "shortest_distances_of_other_pairs_Å": {"Mg–Mn": 3.13, "Mg–Sn": 3.21, "La–Mn": 3.25, "La–Sn": 3.27, "Mg–La": 3.56, "Mn–Sn": 3.78}, "lowest_mixture_of_other_formulas": [{"formula": "La2Sn2O7", "space_group": "Fd-3m", "share_of_atoms": 0.55, "formation_energy_eV_per_atom": -2.907, "structure_is_from": "the Materials Project"}, {"formula": "Mg6MnO8", "space_group": "Fm-3m", "share_of_atoms": 0.188, "formation_energy_eV_per_atom": -2.85, "structure_is_from": "the Materials Project"}, {"formula": "MgMn2O4", "space_group": "I4_1/amd", "share_of_atoms": 0.175, "formation_energy_eV_per_atom": -2.335, "structure_is_from": "the Materials Project"}, {"formula": "Mn3O4", "space_group": "I4_1/amd", "share_of_atoms": 0.087, "formation_energy_eV_per_atom": -2.061}], "energy_above_that_mixture_meV_per_atom": 127}, "notes_on_the_results": {"notes": ["DFT reaches this structure both by itself and after a learned potential has taken the relaxation's first steps. No distortion of lower symmetry was looked for, except any that an order of spins or orbitals brings, so the crystal may be unstable against one.", "Through its 6 O, Mg shares a face with 1 La, edges with 1 La, 2 Mn and 2 Sn, and corners with 4 La, 2 Mn and 2 Sn. Through its 9 O, La shares faces with 1 Mg, 2 Mn and 2 Sn, edges with 1 Mg, 1 Mn and 1 Sn, and corners with 4 Mg, 6 La, 1 Mn and 1 Sn. Through its 6 O, Mn shares faces with 2 La, edges with 2 Mg and 1 La, and corners with 2 Mg, 1 La and 6 Sn. Through its 6 O, Sn shares faces with 2 La, edges with 2 Mg and 1 La, and corners with 2 Mg, 1 La and 6 Mn.", "The formation energy is relative to double hcp La, hcp Mg, Mn's fitted energy, grey Sn and O₂'s fitted energy.", "Occupations of the d shells' natural orbitals, out of 1 for each spin, with U = 1.7 eV on Mn: Mn, majority 1.00, 0.99 × 2, 0.98, 0.46 and minority 0.25, 0.13, 0.09, 0.07, 0.06.", "The electrons with a U may settle in several states, and this is the lowest that a search found in this cell.", "The band gap is direct, at the zone-boundary point k = (0.5, 0.5, −0.5). Here k is in the reciprocal axes of the conventional cell."]}, "run_times": {"relaxation_and_ground_state": ["The learned potential PET-OMat, first guess at the structure, which DFT may not use (20 atoms): 11 s on 4 vCPUs (AMD EPYC).", "r²SCAN+U single point, 11 runs (20 atoms, spin-polarised): from 26 s (24 k-points, light settings) to 53 s (36 k-points) on 4 vCPUs (AMD EPYC), summing to 7.8 min.", "r²SCAN+U single point, 13 runs (spin-polarised): from 15 s (40 atoms, 18 k-points, light settings) to 51 s (20 atoms, 168 k-points) on 16 vCPUs, summing to 5.3 min.", "r²SCAN+U search for the lowest filling of the orbitals, 3 runs (20 atoms, 12 k-points, spin-polarised, light settings): 25 s to 2.0 min each on 4 vCPUs (AMD EPYC), summing to 3.2 min.", "r²SCAN+U relaxation, 2 runs (20 atoms, spin-polarised): 23 s (36 k-points, 7 steps) and 62 s (75 k-points, 10 steps) on 16 vCPUs (AMD EPYC).", "r²SCAN+U single point with band energies, 4 runs (20 atoms, spin-polarised): from 15 s (24 k-points, bands at 13 k-points) to 69 s (168 k-points, bands at 153 k-points) on 16 vCPUs (AMD EPYC), summing to 3.1 min.", "r²SCAN+U+SOC single point with band energies (20 atoms, 24 k-points, bands at 13 k-points): 2.0 min on 16 vCPUs (AMD EPYC).", "Together these used 3.9 vCPU-hours."]}}